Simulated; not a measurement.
{"formula": "In2O3", "space_group": "Ia-3", "property": "the electronic and static permittivities, Born charges and optical vibrations at Γ", "method": {"name": "the dielectric response, starting from the crystal as relaxed in HSE06", "program": "our DFT code", "run_in": "HSE06", "by_quantity": ["birefringence: HSE06, of the electrons alone, at long wavelengths; in size", "refractive index: HSE06, of the electrons alone, at long wavelengths"], "in_general": "Perturbation theory gives the electronic permittivity and, except in most magnets, the Born charges. Where it can't take the ground state's functional, another stands in. Harmonic vibrations give the ions' part. Against measurements, r²SCAN's electronic permittivity was typically 5% off (HSE06's 2%), at worst 31% high or 66% low, and the top frequency 3%. Across 120 crystals, r²SCAN's static permittivity was typically 4% off below 20, and 21% above. Our DFT code gives the electrons' response and force constants. A repeat uses VASP. Our own scripts take slopes where runs give only forces or Berry phases, impose symmetry and sum rules, find the modes, and apply Gonze and Lee's formulas.", "caveats": ["Our DFT code calculated the response to a field and the vibrations at Γ by perturbation theory in HSE06, for the relaxed crystal. The force constants come from a coarser k-mesh than usual, and are corrected by the change that r²SCAN shows between the two. The field's k-mesh was a little too coarse. So the response is corrected by two thirds of the change that r²SCAN shows from that mesh to a converged one, since HSE06's electronic permittivity changed by about that share in our tests."]}, "structure": {"cell": {"a": 10.138}, "sites": [["In", "8a", 0, 0, 0], ["In", "24d", 0.2839, 0, 0.25], ["O", "48e", 0.0955, 0.1401, 0.6322]], "relaxed_in": "HSE06", "starting_structure": "a measured one from the Crystallography Open Database"}, "values": {"electronic_permittivity": 4.02, "static_permittivity": 10.5, "refractive_index": 2.006, "birefringence": 0, "lowest_optical_vibration_at_Γ_in_cm⁻¹": 101, "highest_vibration_at_Γ_without_the_longitudinal_shift_in_cm⁻¹": 628, "highest_vibration_at_Γ_with_the_longitudinal_shift_in_cm⁻¹": 628}, "notes_on_the_results": {"notes": ["Our DFT code calculated the response to a field and the vibrations at Γ by perturbation theory in HSE06, for the relaxed crystal. The force constants come from a coarser k-mesh than usual, and are corrected by the change that r²SCAN shows between the two. The field's k-mesh was a little too coarse. So the response is corrected by two thirds of the change that r²SCAN shows from that mesh to a converged one, since HSE06's electronic permittivity changed by about that share in our tests. Uncorrected, its mean is 3.97.", "Electronic permittivity ε∞, with the ions held: 4.02. Well below the gap and above the vibrations, the mean gives a refractive index of 2.006.", "Born charges in e, as means over directions: In1 +3.29 (principal values +2.67, +3.60 and +3.60), In2 +3.29 (principal values +3.03, +3.23 and +3.61), O −2.19 (principal values −2.52, −2.05 and −2.01).", "Static permittivity, with the ions free and the cell held: 10.5. Of the 6.45 that the ions add to the mean, 2.94 comes from the vibration at 357 cm⁻¹ (kinetic energy 89% O and 11% In), 1.48 from that at 325 cm⁻¹ (88% O and 12% In) and 1.15 from that at 403 cm⁻¹ (93% O). The lowest vibration that adds 0.1 or more is at 215 cm⁻¹ (92% In), and adds 0.17. The polar vibrations' mean frequency, weighted by what each adds and taken over inverse squares, is 347 cm⁻¹.", "Optical vibrations at Γ, without the longitudinal shift, run from 101 to 628 cm⁻¹, and number 117. The lowest one's kinetic energy is 95% In, and the highest one's 97% O. With the field that a long polar wave brings, the polar vibrations reach 624 cm⁻¹ at most, so the highest frequency is still the 628 of one that isn't polar."]}, "run_times": {"this_calculation": ["Our DFT code, HSE06 DFPT Γ-point phonons with their ground state (40 atoms, 2×2×2 k-mesh): 13 min on 32 vCPUs (AMD EPYC).", "Our DFT code, r²SCAN DFPT Γ-point phonons with their ground state, 2 runs (40 atoms): 3.9 min (2×2×2 k-mesh) and 13 min (3×3×3 k-mesh) on 16 vCPUs.", "Our DFT code, HSE06 single point (40 atoms, 2×2×2 k-mesh): 63 s on 16 vCPUs (Intel Xeon).", "Our DFT code, HSE06 DFPT permittivity and Born charges with their ground state (40 atoms, 2×2×2 k-mesh): 5.9 min on 32 vCPUs (Intel Xeon).", "Our DFT code, r²SCAN DFPT permittivity and Born charges with their ground state, 2 runs (40 atoms): 79 s (2×2×2 k-mesh) and 4.7 min (3×3×3 k-mesh, 6×6×6 k-mesh for the field's response in a reduced basis) on 16 vCPUs.", "Together these used 16 vCPU-hours."]}}